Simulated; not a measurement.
{"property": "core-level binding energies and their shifts (XPS)", "surface": "amorphous InGaZnO₄ with 6.9 OH per nm²", "species": "What this step leaves on the surface.", "step": "Later ligand exchange, on amorphous InGaZnO₄ with 6.9 OH per nm²: first ZrCp(NMe₂)₃ binds at O–H and loses NMe₂ as HNMe₂; and in this step the grafted group loses NMe₂ as HNMe₂ to another O–H", "equation": "O–H* + O–Zr(C₅H₅)(NMe₂)₂* → (O)₂Zr(C₅H₅)(NMe₂)* + HNMe₂", "notation": "A star marks what is bound to the surface. The atoms before a grafted atom count the surface's hydrogens that its ligands have taken, and it may be bonded to more. Cp is cyclopentadienyl and NMe₂ is dimethylamido.", "molecules": ["ZrCp(NMe₂)₃, (cyclopentadienyl)tris(dimethylamido)zirconium", "HNMe₂, dimethylamine"], "structure_from": "r²SCAN+rVV10 in our DFT code relaxed it, after a search with a learned potential. In that functional the step's energy is +0.90 eV, where a negative one is downhill. That doesn't show that the step occurs, and the product may have lower forms.", "series": ["Core levels after a step on several surfaces: first ZrCp(NMe₂)₃ binds at X–H and loses NMe₂ as HNMe₂; and in this step the grafted group loses NMe₂ as HNMe₂ to another X–H, changing the surface", "Core levels after a step on amorphous InGaZnO₄ with 6.9 OH per nm²: first M(C₅H₅)(NMe₂)₃ binds at O–H and loses NMe₂ as HNMe₂; and in this step the grafted group loses NMe₂ as HNMe₂ to another O–H, changing the central atom M", "Core levels after a step on amorphous InGaZnO₄ with 6.9 OH per nm²: first a precursor of Zr binds at O–H and loses NMe₂ as HNMe₂; and in this step the grafted group loses NMe₂ as HNMe₂ to another O–H, changing the rest of the precursor", "Core levels after a step on amorphous InGaZnO₄ with 6.9 OH per nm²: ZrCp(NMe₂)₃ loses one NMe₂ after another, the first as it arrives from the gas, changing the number of ligands already lost"], "slab": "The slab was cut from a glass that the learned potential PET-MAD-S 1.6 quenched from the melt, and that r²SCAN+rVV10 relaxed to zero stress. Its lower part is held, and carries three split water molecules. That potential placed the water, and annealed the slab, and r²SCAN+rVV10 then chose among several forms. Here its cell has 55 O, 12 Zn, 12 In, 12 Ga, 23 H, Zr, 7 C and N in all, on 1.16 nm², which makes 0.86 of the added species per nm². This is one patch of 1.2 nm² of one glass, whose sites differ from each other and from other patches'. The clean face is metastable, as a rearranged form of a slab of 105 atoms lies about 0.4 eV lower in r²SCAN+rVV10.", "definition": "A binding energy is the energy that takes one electron out of that atom's core shell, with the other electrons relaxed and the nuclei held, as in the main line of an X-ray photoelectron spectrum (XPS). It counts from the clean face's vacuum level, with the substrate's own lines held where they are on the clean face, as spectra are aligned in practice. A measured spectrum counts from the sample's Fermi level, and so lies several eV lower, so it's the distances between the lines here, the substrate's included, that compare with one. A shift is this line less the other, so that a positive one is a higher binding energy. Its initial-state part is the change in the depth of the shell's Kohn–Sham level without a hole, and its final-state part is the rest, which is negative where the hole is better screened. Satellites, multiplets and vibrations are left out.", "method": "Plane-wave PAW DFT in VASP 6.6.1, in r²SCAN, HSE06 and PBEsol, all on that one structure, with a cutoff of 450 eV, real-space projectors, Gaussian smearing of 0.05 eV, the Γ point, and the Coulomb kernel cut off across the vacuum. The PAW files are O, Zn, In_d, Ga_d, H, Zr_sv, C and N_GW. Each energy is the difference of two self-consistent total energies, with and without the hole (ΔSCF). The hole is spherical and has no spin, and the rest of the core is frozen. The runs have no spin. The electron leaves the slab. Our own classical correction turns the thin slab, with a hole in every cell, into a thick solid with one hole. It treats the hole as a charge in a layered dielectric (after Komsa and Pasquarello, Phys. Rev. Lett. 110, 095505, 2013), whose permittivity is the slab's own answer to a field in r²SCAN. With a hole the bands' fillings are held, with few or no empty bands, so VASP's warnings of too few bands and of their order are expected. The energy is minimised until a step gains under 3 meV, or for at most 16 steps (twice, if those still gain over 30), in PBEsol from the ground state's orbitals, and then in each other functional from the last one's. That aims at the state which grows out of the ground state, though where the hole pulls an empty level down, electrons can drift into it. Charges are Bader's, from critic2, and count the hole's own. They're only a rough guide to a shift, since a hole makes its atom's basin swell, and the border between two atoms of one element moves easily. So a species' gain of Bader electrons overstates what the hole draws from the slab, most of all where its atom is bonded to the surface. A bond here is a distance within about 0.4 Å of the sum of two covalent radii.", "scale": "The calculation gives only differences, so each functional is made to match one measured line of each element, which no shift depends on: Zr 3d5/2 at 178.8 eV from the Fermi level in zirconium (as given by the X-Ray Data Booklet), with HSE06 made to match r²SCAN on ZrCl4 gas instead; N 1s at 405.52 eV in NH3 gas (as given by Jana and Herbert, 2023); C 1s at 290.84 eV in CH4 gas (as given by Wang and Chong, 2025); O 1s at 539.9 eV in H2O gas (as given by Ozaki et al., 2016); Ga 2p3/2 at 1116.4 eV from the Fermi level in gallium (as given by the X-Ray Data Booklet), with HSE06 made to match r²SCAN on GaMe3 gas instead; In 3d5/2 at 443.9 eV from the Fermi level in indium (as given by the X-Ray Data Booklet), with HSE06 made to match r²SCAN on InMe3 gas instead; Zn 2p3/2 at 1021.8 eV from the Fermi level in zinc (as given by the X-Ray Data Booklet), with HSE06 made to match r²SCAN on ZnMe2 gas instead. ", "known_errors": "Our lab check was on OH, water and small molecules on oxides, half of them on TiO₂. r²SCAN missed 14 measured shifts between two lines of one element in one sample by 0.30 eV on average, or 11% of their mean size (HSE06 by 0.31 eV and PBEsol by 0.29 eV), and by 1.1 at most, and had the right sign in 14 of the 14 of 0.2 eV or more. It missed 4 distances between lines of unlike elements by 0.34 eV on average, or 0.16% (HSE06 by 0.26 eV and PBEsol by 0.53 eV), and by 0.5 at most. That met our own marks. It had no case like this one, with such a species on this sort of substrate, so these values' errors may be larger. A transition metal's own line in a compound is less sure: r²SCAN missed 6 measured shifts of Ti, Cr, Fe and Co between gases by 0.45 eV on average, or 18% (HSE06 by 0.30 eV). The scale of Zr, Ga, In and Zn is set in a metallic crystal, and carries over to other materials less well. On such scales r²SCAN's binding energies of gases were off from measurements by -0.1 to +0.1 eV for Sn, -1.2 to -0.3 eV for Ti, -1.1 to -0.3 eV for Cr, +0.3 to +0.4 eV for Fe and +0.2 to +0.9 eV for Co (at most 0.3%), and no other element was tested. A distance between such a line and another element's has that error too, and shifts between like compounds should be surer. On the molecules by which we chose the PAW files, r²SCAN's shifts differed on average from those of all-electron PySCF, whose whole core relaxes, by 0.05 eV for Zr (2%; 4 molecules; 0.05 eV in the final-state part alone), 0.04 eV for N (1%; 8 molecules; 0.02 eV in the final-state part alone), 0.05 eV for C (1%; 10 molecules; 0.03 eV in the final-state part alone), 0.03 eV for O (2%; 8 molecules; 0.05 eV in the final-state part alone), 0.04 eV for Ga (2%; 4 molecules; 0.29 eV in the final-state part alone), 0.04 eV for In (2%; 3 molecules; 0.08 eV in the final-state part alone) and 0.14 eV for Zn (6%; 3 molecules; 0.29 eV in the final-state part alone). In tests on a few insulators and semiconductors, a line moved by 0.03 eV on average and 0.16 at most with the holes twice as far apart, at the same coverage (21 holes, in PBEsol); by 0.03 eV on average and 0.10 at most with a thicker slab (9 holes, in PBEsol); by 0.01 eV on average and 0.08 at most with a finer k-mesh (15 holes, in PBEsol); by 0.03 eV on average and 0.13 at most with a cutoff of 600 eV and exact projectors (9 holes, in r²SCAN). Between our thin slabs of one compound, the distance of the substrate's own lines from each other varies by up to about 0.4 eV (0.7 in SrTiO₃). No shift of a surface species from a free molecule was checked against measurements, and such a one also has the error of the face's vacuum level. The lines are for this coverage, and include the field of the species in the other cells. In three PBEsol tests outside metals, a quarter of the coverage moved a line by 0.14 to 0.37 eV, or 14 to 27% of the species' change to the vacuum level. A line also depends on its structure: bonds 0.02 Å shorter moved one molecule's Hf 4f by 0.22 eV.", "not_calculated": "The lines of 1 further sort of atom in or beside the species.", "substrate": {"about": "Its own lines are of a hole on one atom near the clean slab's middle, which is only 5 Å under its outermost atoms, moved by their initial-state shifts to the mean of that element's atoms there.", "binding_energy_eV": {"In 3d5/2": {"r²SCAN": 448.97, "HSE06": 449.05, "PBEsol": 448.82}, "Ga 2p3/2": {"r²SCAN": 1121.72, "HSE06": 1121.84, "PBEsol": 1121.49}, "Zn 2p3/2": {"r²SCAN": 1025.85, "HSE06": 1025.97, "PBEsol": 1025.75}, "O 1s": {"r²SCAN": 534.55, "HSE06": 534.54, "PBEsol": 534.64}}, "standard_deviation_of_those_atoms'_levels_in_r²SCAN_eV": {"In": 0.35, "Ga": 0.36, "Zn": 0.21, "O": 0.43}, "electronic_permittivity_in_the_slab's_middle_in_r²SCAN": 4.0, "change_of_the_vacuum_level_from_the_clean_face's_in_r²SCAN_eV": -0.58}, "lines": [{"line": "Zr 3d5/2", "atom": "Zr1", "which_is": "Zr in C7H11NZr, bonded to N and 5 C, and to 3 O of the surface", "atoms_like_it_with_itself": 1, "bond_lengths_ang": {"N": [2.42], "C": [2.53, 2.54, 2.56, 2.57, 2.59], "surface O": [1.88, 2.08, 2.27]}, "height_over_the_clean_face's_outermost_heavy_atom_ang": 0.6, "binding_energy_eV": {"r²SCAN": 186.26, "HSE06": 186.27, "PBEsol": 185.9}, "shifts": [{"from": "free ZrCp(NMe2)3's Zr bonded to 3 N and 5 C", "eV": {"r²SCAN": 0.8, "HSE06": 0.88, "PBEsol": 0.71}, "initial-state_part_in_r²SCAN_eV": 1.49, "final-state_part_in_r²SCAN_eV": -0.69}], "in_r²SCAN": {"bader_charge_without_and_with_the_hole_e": [2.4, 2.34], "species'_gain_of_bader_electrons_with_the_hole": 0.56, "correction_for_the_hole's_images_already_included_eV": 3.02}}, {"line": "N 1s", "atom": "N2", "which_is": "N in C7H11NZr, bonded to 2 C and Zr, and to Ga of the surface", "atoms_like_it_with_itself": 1, "bond_lengths_ang": {"C": [1.47, 1.48], "Zr": [2.42], "surface Ga": [1.92]}, "height_over_the_clean_face's_outermost_heavy_atom_ang": 0.3, "binding_energy_eV": {"r²SCAN": 403.97, "HSE06": 404.12, "PBEsol": 404.06}, "shifts": [{"from": "free ZrCp(NMe2)3's N bonded to 2 C and Zr (the mean of 3 such atoms, at 402.79 eV in r²SCAN, which lie from 402.59 to 402.92)", "eV": {"r²SCAN": 1.18, "HSE06": 1.32, "PBEsol": 1.07}, "initial-state_part_in_r²SCAN_eV": 2.11, "final-state_part_in_r²SCAN_eV": -0.93}], "in_r²SCAN": {"bader_charge_without_and_with_the_hole_e": [-1.28, -1.19], "species'_gain_of_bader_electrons_with_the_hole": 0.31, "correction_for_the_hole's_images_already_included_eV": 2.96}}, {"line": "C 1s", "atom": "C3", "which_is": "C in C7H11NZr, bonded to 3 H and N", "atoms_like_it_with_itself": 2, "bond_lengths_ang": {"H": [1.09, 1.1, 1.1], "N": [1.47]}, "height_over_the_clean_face's_outermost_heavy_atom_ang": 0.4, "binding_energy_eV": {"r²SCAN": 290.81, "HSE06": 290.92, "PBEsol": 290.68}, "shifts": [{"from": "free ZrCp(NMe2)3's C bonded to 3 H and N", "eV": {"r²SCAN": 0.0, "HSE06": 0.11, "PBEsol": -0.12}, "initial-state_part_in_r²SCAN_eV": 0.91, "final-state_part_in_r²SCAN_eV": -0.91}], "in_r²SCAN": {"bader_charge_without_and_with_the_hole_e": [0.29, -0.77], "species'_gain_of_bader_electrons_with_the_hole": 0.14, "range_of_the_like_atoms'_initial-state_shifts_from_this_one_eV": [0.0, 0.08], "correction_for_the_hole's_images_already_included_eV": 2.98}}, {"line": "C 1s", "atom": "C4", "which_is": "C in C7H11NZr, bonded to H, 2 C and Zr", "atoms_like_it_with_itself": 5, "bond_lengths_ang": {"H": [1.08], "C": [1.41, 1.42], "Zr": [2.57]}, "height_over_the_clean_face's_outermost_heavy_atom_ang": 2.7, "binding_energy_eV": {"r²SCAN": 289.93, "HSE06": 290.12, "PBEsol": 289.91}, "shifts": [{"from": "free ZrCp(NMe2)3's C bonded to H, 2 C and Zr", "eV": {"r²SCAN": 0.1, "HSE06": 0.17, "PBEsol": 0.01}, "initial-state_part_in_r²SCAN_eV": 0.82, "final-state_part_in_r²SCAN_eV": -0.72}], "in_r²SCAN": {"bader_charge_without_and_with_the_hole_e": [-0.15, -1.27], "species'_gain_of_bader_electrons_with_the_hole": 0.22, "range_of_the_like_atoms'_initial-state_shifts_from_this_one_eV": [-0.05, 0.04], "correction_for_the_hole's_images_already_included_eV": 3.26}}, {"line": "O 1s", "atom": "O5", "which_is": "surface O bonded to Ga, and to Zr of the species", "atoms_like_it_with_itself": 1, "bond_lengths_ang": {"Ga": [1.92], "species Zr": [1.88]}, "height_over_the_clean_face's_outermost_heavy_atom_ang": -0.3, "binding_energy_eV": {"r²SCAN": 534.47, "HSE06": 534.44, "PBEsol": 534.59}, "shifts": [{"from": "the substrate's own line", "eV": {"r²SCAN": -0.08, "HSE06": -0.1, "PBEsol": -0.06}, "initial-state_part_in_r²SCAN_eV": -0.22, "final-state_part_in_r²SCAN_eV": 0.14}], "in_r²SCAN": {"bader_charge_without_and_with_the_hole_e": [-1.2, -0.75], "correction_for_the_hole's_images_already_included_eV": 2.94}}, {"line": "Ga 2p3/2", "atom": "Ga6", "which_is": "surface Ga bonded to 3 O, and to N of the species", "atoms_like_it_with_itself": 1, "bond_lengths_ang": {"O": [1.79, 1.84, 1.97], "species N": [1.92]}, "height_over_the_clean_face's_outermost_heavy_atom_ang": -1.4, "binding_energy_eV": {"r²SCAN": 1122.72, "HSE06": 1122.89, "PBEsol": 1122.45}, "shifts": [{"from": "the substrate's own line", "eV": {"r²SCAN": 1.0, "HSE06": 1.05, "PBEsol": 0.96}, "initial-state_part_in_r²SCAN_eV": 1.08, "final-state_part_in_r²SCAN_eV": -0.08}], "in_r²SCAN": {"bader_charge_without_and_with_the_hole_e": [1.76, 2.08], "correction_for_the_hole's_images_already_included_eV": 2.83}}, {"line": "O 1s", "atom": "O7", "which_is": "surface O bonded to Zn and 2 Ga, and to Zr of the species", "atoms_like_it_with_itself": 1, "bond_lengths_ang": {"Zn": [1.95], "Ga": [1.97, 2.11], "species Zr": [2.27]}, "height_over_the_clean_face's_outermost_heavy_atom_ang": -0.5, "binding_energy_eV": {"r²SCAN": 535.57, "HSE06": 535.6, "PBEsol": 535.64}, "shifts": [{"from": "the substrate's own line", "eV": {"r²SCAN": 1.02, "HSE06": 1.06, "PBEsol": 1.0}, "initial-state_part_in_r²SCAN_eV": 0.76, "final-state_part_in_r²SCAN_eV": 0.26}], "in_r²SCAN": {"bader_charge_without_and_with_the_hole_e": [-1.32, -0.82], "correction_for_the_hole's_images_already_included_eV": 2.86}}, {"line": "O 1s", "atom": "O8", "which_is": "surface O bonded to Ga and In, and to Zr of the species", "atoms_like_it_with_itself": 1, "bond_lengths_ang": {"Ga": [1.92], "In": [2.1], "species Zr": [2.08]}, "height_over_the_clean_face's_outermost_heavy_atom_ang": -0.5, "binding_energy_eV": {"r²SCAN": 535.2, "HSE06": 535.24, "PBEsol": 535.27}, "shifts": [{"from": "the substrate's own line", "eV": {"r²SCAN": 0.66, "HSE06": 0.71, "PBEsol": 0.62}, "initial-state_part_in_r²SCAN_eV": 0.49, "final-state_part_in_r²SCAN_eV": 0.17}], "in_r²SCAN": {"bader_charge_without_and_with_the_hole_e": [-1.28, -0.79], "correction_for_the_hole's_images_already_included_eV": 2.87}}], "agreement_of_the_functionals": {"shifts_whose_sign_they_agree_on": 5, "shifts_whose_sign_they_disagree_on": 1, "other_shifts_within_0.1_eV_of_zero_in_one_or_more": 2, "their_mean_span": "0.13 eV, or 22% of the shifts' mean size"}, "clean_face's_top_atoms'_binding_energies_in_r²SCAN_eV": ["O bonded to H, Ga and In, 2.7 Å deep: 535.99", "O bonded to H, Ga and In, 0.3 Å deep: 537.20", "Ga bonded to 4 O, 2.0 Å deep: 1121.90", "Ga bonded to 4 O, 2.5 Å deep: 1122.23", "O bonded to H and Ga, 0.0 Å deep: 536.09", "O bonded to H and Ga, 0.4 Å deep: 536.46", "O bonded to H and 2 Zn, 1.8 Å deep: 536.45", "O bonded to H, In and Zn, 0.5 Å deep: 535.83", "Ga bonded to 5 O, 1.8 Å deep: 1122.26"], "structure": {"about": "In Å, with z along the outward normal. The atoms with lines are numbered, and the rest of the species and the slab's nearest atoms follow.", "cell_ang": [[10.829, 0.0, 0.0], [0.318, 10.751, 0.0], [0.0, 0.0, 25.0]], "atoms": ["Zr1 0.00 0.00 0.00", "N2 -2.02 1.31 -0.27", "C3 -3.31 0.61 -0.24", "C4 1.42 -0.02 2.15", "O5 -1.10 -1.21 -0.93", "Ga6 -1.27 1.75 -1.98", "O7 0.51 1.90 -1.14", "O8 1.74 -0.43 -1.06", "C -0.39 -1.43 2.07", "C -0.85 -0.14 2.41", "C 0.27 0.73 2.47", "C 1.01 -1.35 1.88", "H -1.00 -2.30 1.91", "H -1.88 0.13 2.60", "H 0.24 1.79 2.70", "H 2.42 0.37 2.06", "H 1.66 -2.16 1.58", "C -2.10 2.54 0.55", "H -3.54 0.31 0.79", "H -3.26 -0.29 -0.85", "H -4.12 1.27 -0.58", "H -2.86 3.23 0.19", "H -2.35 2.26 1.58", "H -1.13 3.04 0.56", "O -1.30 3.43 -2.59", "O -0.49 0.47 -3.05", "Ga -1.18 -1.35 -2.85", "Ga 1.40 0.66 -2.60", "Zn 0.62 3.73 -1.81", "In 2.55 -2.09 -2.05", "O -3.79 4.86 -1.23", "H -0.35 5.36 -0.09", "O -3.05 -1.66 -3.09", "O 0.30 -2.59 -2.74", "O 2.22 -0.57 -3.76", "H -6.07 -0.64 -1.36", "O 2.47 2.01 -3.31", "H -3.90 5.78 -0.97", "H 1.85 -4.26 -0.59", "O 0.35 5.37 -0.74", "H 3.03 2.64 -2.81", "Ga -2.66 4.71 -2.65", "Ga -4.93 -1.45 -3.35", "O -6.12 -1.45 -1.87", "O -2.50 1.07 -4.91", "O 2.61 -3.99 -1.11", "Ga -2.54 2.88 -5.08", "Zn -0.29 -4.36 -2.41"]}, "run_times": ["the ground state of a slab in VASP, in PBEsol and then r²SCAN and then HSE06, with its answer to a field (123 atoms): 1,448 s on 16 vCPUs (AMD EPYC).", "a core hole of a slab in VASP, in PBEsol and then r²SCAN and then HSE06, 8 runs (123 atoms): 1,170 to 2,544 s each on 16 vCPUs (AMD EPYC, Intel Xeon)."]}